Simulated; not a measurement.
{"formula": "CaAu2O4", "space_group": "I4_1/a", "property": "point defect", "of": {"defect": "N on O's site"}, "method": {"name": "r²SCAN supercell at one k-point, searched from several starting structures in PBEsol, corrected for its size, and set against HSE06's band edges", "program": "VASP 6.6.1, with our DFT code for the band edges and the permittivity, our DFT code for the search for higher spins, and pydefect 0.10.1 for the correction", "known_error": "Twenty-four acceptors' levels were 0.26 eV from measured ones on average, and mostly too deep; formation energies were 0.5 eV off for Schottky and Frenkel pairs, nearly all in halides, and a like calculation of neutral oxygen vacancies was 0.8 eV off."}, "notes": ["Charges from +1 to −1 were calculated, in a supercell of 70 atoms whose images lie 10.1 Å apart. There, at one mean-value k-point, away from Γ, VASP relaxed six defect structures with PBEsol, and then, with r²SCAN, the best at each charge that the defect held. A relaxation stops, often at its first step in the second functional, once it is predicted to gain under 4 meV more in the first or 8 meV in the second, and that gain is counted. One that runs out of steps may have up to 50 meV left. The size correction (after Kumagai and Oba) uses a static permittivity of 9.5 to 11.8 by axis.", "The remaining notes are on the crystal's structure and ground state.", "The measured crystal that matches it was made under high pressure, and may be only metastable at normal pressure.", "In our tests on compounds of Rh, Ir, Pd, Pt or Au with oxygen or a halogen, the gap in r²SCAN was typically 30 to 50% narrower than HSE06's, which may itself be too wide.", "With spin–orbit coupling a gap in r²SCAN is usually too narrow, so it needn't be nearer the real one than the gap without."], "caution": "Some of these results are doubtful; see the notes after them.", "structure": {"origin_choice": 2, "cell": {"a": 6.012, "c": 10.07}, "sites": [["Ca", "4a", 0, 0.25, 0.125], ["Au", "8d", 0, 0, 0.5], ["O", "16f", 0.1564, 0.0445, 0.3256]], "relaxed_in": "r²SCAN", "starting_structure": "a measured one from the Crystallography Open Database"}, "values": {"host_band_gap_eV": 3.35, "stable_charges": null, "transition_levels": [{"charges": "+1/0", "above_valence_band_eV": null, "below_conduction_band_eV": null}, {"charges": "0/-1", "above_valence_band_eV": 2.56, "below_conduction_band_eV": 0.79}], "formation_energy_with_fermi_level_at_valence_band_top_eV": {"+1": null, "0": 3.71, "-1": 6.27}, "formation_energy_with_fermi_level_in_mid_gap_eV": 3.71, "growth_for_these_energies": {"chemical_potentials_from_elements_at_0_K_eV": {"N": -1.03, "O": -0.74}, "in_equilibrium_with": ["elemental Au", "N₂ gas at 1000 K and 1 bar", "solid CaO from the Materials Project"]}, "unpaired_electrons": {"+1": null, "0": 1, "-1": 0}, "capture_of_a_carrier": {"charge_before": -1, "captures": "hole", "zero_phonon_line_eV": 2.56, "relaxation_energy_eV": 0.35, "mean_phonon_energy_meV": 51, "huang_rhys_factor": null, "classical_barrier_to_nonradiative_capture_eV": null, "emission_peak_if_radiative_eV": 2.21, "emission_width_at_300_K_eV": 0.36}}, "ground_state": {"method": "r²SCAN", "program": "our DFT code", "energy_above_hull_meV_per_atom": 0, "magnetic_order": "none"}, "notes_on_the_results": {"notes": ["Aligned by the mean electrostatic potential, HSE06's valence-band top lies 0.92 eV below r²SCAN's, and its conduction-band bottom 0.44 eV above r²SCAN's, whose gap is 1.99 eV with the supercell's settings. These values leave out spin–orbit coupling, which narrows the ground state's gap by 0.15 eV. Unless it is said below, a deep level stays put while those edges move, so its depth changes by that edge's shift.", "At a charge of −1, it has 2 Au at 1.99 Å and 2 Ca at 2.45 to 2.47 Å, where O had 2 Au at 2.01 Å and 2 Ca at 2.46 to 2.55 Å. At a charge of 0, with one unpaired electron and 76% of the atoms' spin on one N, it has 2 Au at 1.96 Å and 2 Ca at 2.59 to 2.63 Å, where O had 2 Au at 2.01 Å and 2 Ca at 2.46 to 2.55 Å. At a charge of +1, it has 2 Au at 1.92 Å and 2 Ca at 2.64 to 2.70 Å, where O had 2 Au at 2.01 Å and 2 Ca at 2.46 to 2.55 Å.", "By these energies the crystal can't form from O₂ at 1000 K and 1 bar (−1.10 eV for O), so the growth that needs the least of that gas is taken, whether or not it is the best.", "Where a closed shell's last filled and first empty orbitals lay close in energy and were at least partly localised, our DFT code relaxed it in r²SCAN both without spin and as a triplet. For the charge of +1, where they lay 0.12 eV apart, the triplet puts a hole into the valence band, and so isn't counted as a state of the defect; its total energy is 0.21 eV lower than the closed shell's. With the true, wider gap the defect might hold such a triplet, so the spin at +1 is unsure in r²SCAN. No state with opposed spins and no net moment was sought.", "For the charge of +1 the higher spin is passed over only for how its spread carriers are counted. With the true, wider gap the defect might hold them otherwise than in r²SCAN, and that spin might then be the lower. So the energy at a charge of +1 turns on that, and isn't settled. That leaves the list of stable charges and the level (+1/0) unsettled.", "At a charge of −1 the defect can capture a hole from the valence-band top, which frees 2.56 eV. The atoms then move, by 1.4 amu^½ Å in mass-weighted distance, and give 0.35 eV to phonons, so the emission peaks at 2.21 eV. Of that relaxation, 0.13 eV is the correction for the cell's size, mostly for the ions' polarisation beyond it. The motion and its forces are only those within the cell. By the forces that set off that motion, the phonons' mean energy is 51 meV. That makes the band 0.31 eV wide at half its height in the cold, and 0.36 eV at 300 K. The classical barrier to capture and the Huang–Rhys factor are too sensitive to the small forces that were left on the initial structure to be given. Any error in HSE06's gap passes into these energies. Stiff modes rule the phonons' mean energy, so a Huang–Rhys factor made from it would be a lower bound. In our tests in GaN, this method's emission peaks were 0.15 to 0.9 eV too low.", "This method gives each carrier all of its band edge's move from r²SCAN to HSE06, or none of it, though a carrier may really take a part. Carriers that several atoms near the defect share are given none, which may leave the calculated state too low at a charge of +1. So the energy at a charge of +1 turns on that, and isn't settled. That leaves the same results unsettled.", "Only the nearest neighbours are listed, so longer bonds may be left out. HSE06 often makes so wide a gap too narrow, by a few tenths of an eV or, in the widest, by over 2 eV, so levels may lie further from one edge or both than is given, and one just inside the true gap may be missed. The edges' error also passes into the formation energies of charged states, and of those with a shallow or localised carrier.", "With two or more holes, this defect may have a lower structure than the search found, since the atoms around it can then bond or move in more ways than were tried. So the values that this is likeliest to change aren't given, and the others are for the structures that were found."]}, "run_times": {"this_property": ["Our DFT code, r²SCAN single point (14 atoms, 4×4×4 k-mesh): 8 s on 4 vCPUs (AMD EPYC).", "Our DFT code, HSE06 single point with band energies (14 atoms, 4×4×4 k-mesh, bands at 1 k-point): 33 s on 16 vCPUs (AMD EPYC).", "Our DFT code, r²SCAN single point with band energies (14 atoms, 5×5×5 k-mesh, bands at 4 k-points): 9 s on 4 vCPUs (AMD EPYC).", "Our DFT code, r²SCAN DFPT Γ-point phonons, permittivity and Born charges with their ground state (14 atoms, 75 k-points, further k-points of its own for the field's response): 26 s on 16 vCPUs (AMD EPYC).", "pydefect, finite-size charge corrections, 8 runs: 2 to 4 s each on 4 vCPUs, summing to 18 s.", "Our DFT code, r²SCAN relaxation of a supercell's atoms, to compare its spins, 2 runs (70 atoms, 1 k-point): 2.1 min (2 steps) and 7.3 min (spin-polarised, 4 steps) on 4 vCPUs (Intel Xeon).", "Its runs, timed or not, include those on the perfect crystal, and any on an element, but not those behind its hull of competing phases."]}}